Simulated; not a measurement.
{"formula": "Pd2PtBi4", "space_group": "R-3m", "property": "relaxed structure and formation energy", "method": {"name": "r²SCAN", "program": "dft", "known_error": "On compounds other than oxides and halides in our tests, it missed measured formation enthalpies by 0.06 eV per atom and volumes by 1.6% on average. Its competing phases and elements may have used any of our builds. Put on one zero, their energies agreed within 0.13 meV per atom in nine of ten, but about one magnetic run in fifty ended in another state."}, "notes": ["A learned potential took the relaxation's first steps, and DFT finished it. No distortion of lower symmetry was looked for, except any that an order of spins or orbitals brings, so the crystal may be unstable against one.", "The values with spin–orbit coupling rest on a further run, with no atom moved. All the others leave it out. In our tests on four compounds of Pb, formation energies lay 0.12 eV per atom below measured enthalpies on average without the coupling, and 0.03 below with it.", "The hull is built from a list of measured and predicted phases of these elements, in the same method. Most of those were relaxed by a learned potential and then loosely by DFT, which in a few left the potential's cell as it was.", "In our tests the cohesive energies of 22 transition metals missed by 0.4 eV per atom on average, and a compound carries its elements' errors in proportion.", "Without spin–orbit coupling, which lowers free atoms of Tl, Pb, Bi and Po, the cohesive energy is too high.", "The states at the Fermi level are averaged over about 0.1 eV.", "A label such as Bi1 counts that element's sites, in the structure's order.", "The formation energy is relative to fcc Pd (ferromagnetic in r²SCAN, unlike the real metal; the moments lower that metal by about 10 meV per Pd atom), fcc Pt and rhombohedral Bi.", "Our list of phases has no other structure of this formula, so none was compared."], "values": {"formation_energy_eV_per_atom": -0.223, "energy_above_hull_meV_per_atom": 66, "cohesive_energy_eV_per_atom": 3.51, "band_gap_eV": 0.0, "states_at_fermi_level_per_eV_per_atom": 0.51, "unenhanced_sommerfeld_coefficient_mJ_per_K2_per_mol_of_atoms": 1.2, "density_g_per_cm3": 12.15, "volume_Å3_per_atom": 24.29, "magnetic_order": "none", "formation_energy_with_spin_orbit_eV_per_atom": -0.157, "band_gap_with_spin_orbit_eV": 0.0, "states_at_fermi_level_with_spin_orbit_per_eV_per_atom": 0.49, "dimensions_of_bonding": 3, "is_polar": false, "nearest_neighbours_Å": {"Pd–Pt": 2.79, "Pd–Bi": 2.8, "Pt–Bi": 2.9}, "neighbours": {"Pd": "1 Pt at 2.79 Å and 7 Bi (3 at 2.80, 1 at 2.98 and 3 at 3.04 Å)", "Pt": "2 Pd at 2.79 Å and 6 Bi at 2.90 Å", "Bi1": "4 Pd (3 at 2.80 and 1 at 2.98 Å) and 3 Bi at 3.29 Å", "Bi2": "3 Pt at 2.90 Å and 3 Pd at 3.04 Å"}, "lowest_mixture_of_other_formulas": [{"formula": "PdBi", "space_group": "P6_3/mmc", "share_of_atoms": 0.571, "formation_energy_eV_per_atom": -0.298, "structure_is_from": "the Materials Project"}, {"formula": "PtBi2", "space_group": "Pbca", "share_of_atoms": 0.429, "formation_energy_eV_per_atom": -0.276, "structure_is_from": "the Materials Project"}], "energy_above_that_mixture_meV_per_atom": 66}, "structure": {"cell": {"a": 4.537, "c": 28.612}, "sites": [["Pd", "6c", 0, 0, 0.0973], ["Pt", "3a", 0, 0, 0], ["Bi", "6c", 0, 0, 0.2014], ["Bi", "6c", 0, 0, 0.3768]], "relaxed_in": "r²SCAN", "before_relaxation": {"source": "a calculated one from the Alexandria database", "space_group": "R-3m", "cell": {"a": 4.578, "c": 28.744}, "sites": [["Pd", "6c", 0, 0, 0.0975], ["Pt", "3a", 0, 0, 0], ["Bi", "6c", 0, 0, 0.202], ["Bi", "6c", 0, 0, 0.3769]]}}, "notes_on_the_results": {"notes": ["No lower state came from starting with parallel spins."]}, "run_times": {"relaxation_and_ground_state": ["The learned potential PET-MAD, first guess at the structure, which DFT may not use (7 atoms): 12 s on 4 vCPUs (AMD EPYC).", "r²SCAN single point, 5 runs (7 atoms): from 7 s (50 k-points, spin-polarised) to 21 s (578 k-points) on 4 vCPUs, summing to 55 s.", "r²SCAN relaxation (7 atoms, 256 k-points, 5 steps): 12 s on 4 vCPUs (AMD EPYC).", "r²SCAN single point with band energies (7 atoms, 338 k-points, bands at 156 k-points): 6 s on 16 vCPUs (AMD EPYC).", "r²SCAN single point with density of states (7 atoms, 121 k-points, 968-point k-mesh for the density of states): 17 s on 4 vCPUs (AMD EPYC).", "r²SCAN+SOC single point with density of states (7 atoms, 121 k-points, 968-point k-mesh for the density of states): 19 s on 16 vCPUs (AMD EPYC).", "Together these used 13 vCPU-minutes."]}}